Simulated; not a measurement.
{"formula": "Ti4GeSi3", "space_group": "P2_1/m", "property": "surface energy and work function", "of": {"face": "(1 0 0)", "termination": "2 Ti, with GeSi at 0.13 Å beneath it as cut"}, "method": {"name": "r²SCAN on a slab", "program": "dft", "known_error": "In our r²SCAN tests, work functions were 0.2 eV too low on average and up to 0.7 (37 faces of 16 crystals), and five elements' mean surface energies within 21% of measurement; compounds' are untested."}, "notes": ["The surface stress is rough: in our test on one face of a metal, it went from 0.8 to 1.9 N/m with the mesh and the thickness.", "The cut breaks 25.0 Ti–Ti (3.13 to 3.24 Å), 16.7 Ti–Si (2.56 to 2.85 Å), 8.3 Ge–Si (2.47 Å) and 8.3 Ti–Ge (2.75 to 2.83 Å) bonds per nm², for the two new faces together.", "The slab is bare and stoichiometric. A learned potential (PET-OMat) chose its cut and starting positions, from which r²SCAN relaxed it. A reconstruction may have been missed, and no other thickness was tried."], "structure": {"cell": {"a": 5.018, "b": 3.649, "c": 13.133, "beta": 90.07}, "sites": [["Ti", "2e", 0.1252, 0.25, 0.0842], ["Ti", "2e", 0.1288, 0.25, 0.5871], ["Ti", "2e", 0.3662, 0.25, 0.8399], ["Ti", "2e", 0.3715, 0.25, 0.3413], ["Ge", "2e", 0.847, 0.25, 0.7737], ["Si", "2e", 0.6423, 0.25, 0.0223], ["Si", "2e", 0.6446, 0.25, 0.5214], ["Si", "2e", 0.8465, 0.25, 0.2735]], "relaxed_in": "r²SCAN", "starting_structure": "an ordered model of a disordered alloy, made by putting other elements into a structure from the Materials Project or the Crystallography Open Database and relaxing it with the learned potential PET-OMat", "slab": {"atoms": 48, "thickness_A": 15.1, "surface_cell": {"a": 3.65, "b": 13.13, "gamma": 90.0}}}, "values": {"surface_energy_J_per_m2": 1.8, "work_function_eV": 3.94, "tensile_surface_stress_averaged_over_directions_N_per_m": 1.4, "outer_atoms_move_out_from_slab_middle_A": {"Ti": -0.19}}, "ground_state": {"method": "r²SCAN", "program": "dft", "energy_above_hull_meV_per_atom": 14, "magnetic_order": "none"}, "notes_on_the_results": {"notes": ["Another cut of this face gives 1.85 J/m²."]}, "run_times": {"this_property": ["The learned potential PET-OMat, first guess at the structure, which DFT may not use (16 atoms): 8 s on 4 vCPUs (Intel Xeon).", "The learned potential PET-OMat, screening and relaxations of candidate slabs, 3 runs (at most 112 atoms): from 41 s (1 face) to 3.9 min (15 faces) on 16 vCPUs, summing to 5.7 min.", "r²SCAN relaxation in a fixed cell, 5 runs (cell with vacuum): from 37 s (48 atoms, 30 k-points, 5 steps) to 81 s (80 atoms, 16 k-points, 6 steps) on 16 vCPUs, summing to 4.1 min.", "r²SCAN single point, 7 runs: from 23 s (16 atoms, 165 k-points, cell with vacuum) to 72 s (80 atoms, 33 k-points, cell with vacuum) on 16 vCPUs (AMD EPYC), summing to 5.1 min.", "r²SCAN single point, 2 runs (16 atoms): 3.3 min (975 k-points) and 6.3 min (891 k-points) on 4 vCPUs (Intel Xeon).", "Together these used 4.6 vCPU-hours.", "These runs were for 5 cuts of its faces together."]}}